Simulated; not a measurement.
{"formula": "BiScTeO6", "space_group": "P-31c", "property": "refractive index and optical absorption", "method": {"name": "r²SCAN with spin–orbit coupling, by independent particles, with the shift that would give HSE06's gap without the coupling, and without excitons, local fields or phonons", "program": "dft", "known_error": "In our tests it missed 15 measured gaps of compounds of Tl, Pb or Bi by 0.4 eV on average, mostly too low, and eight refractive indices were 4% too high."}, "notes": ["Each transition is smeared by 0.1 eV, which limits how well an onset is placed.", "The remaining notes are on the crystal's structure and ground state.", "With spin–orbit coupling a gap in r²SCAN is usually too narrow, so it needn't be nearer the real one than the gap without."], "structure": {"cell": {"a": 5.357, "c": 9.79}, "sites": [["Bi", "2b", 0, 0, 0], ["Sc", "2c", "1/3", "2/3", 0.25], ["Te", "2d", "2/3", "1/3", 0.25], ["O", "12i", 0.0244, 0.3778, 0.6401]], "relaxed_in": "r²SCAN", "starting_structure": "a calculated one from the Alexandria database"}, "values": {"refractive_index_at_long_wavelengths": 2.15, "electronic_permittivity": 4.61, "refractive_index_at_589_nm": 2.23, "refractive_index_at_589_nm_by_polarisation": {"across c": 2.24, "along c": 2.21}, "birefringence_at_long_wavelengths": 0.035, "birefringence_at_589_nm": 0.03, "abbe_number": 18, "onset_of_direct_absorption_at_1_per_μm_eV": 3.3, "onset_above_band_gap_eV": 0.13, "onset_of_direct_absorption_at_10_per_μm_eV": 3.91, "direct_absorption_at_589_nm_per_μm": 0, "efficiency_of_an_ideal_solar_cell_0.5_μm_thick_by_direct_absorption_percent": 2.2}, "ground_state": {"method": "r²SCAN", "program": "dft", "energy_above_hull_meV_per_atom": 24, "magnetic_order": "none"}, "notes_on_the_results": {"notes": ["Every transition is moved up by 0.84 eV, which without the coupling would make the least direct gap 3.47 eV, as in HSE06. The coupling narrows r²SCAN's least direct gap by 0.30 eV, to 2.34 eV, which the shift makes 3.17 eV. It narrows r²SCAN's band gap by 0.30 eV, and the same change turns the 3.47 eV in HSE06 into 3.17 eV.", "Some polarisation reaches 1 per μm at 3.20 eV, and at 3.55 eV all of them do, a spread of 0.35 eV. By axis, it is first reached at 3.55 eV across c and 3.20 eV along c.", "Up to 10 eV, the mean ε₂, smoothed, has peaks of 2.5 at 4.2 eV, 5.2 at 6.3 eV and 4.4 at 9.3 eV.", "Sunlight (AM1.5G) offers 1.1 mA/cm² above the band gap of 3.17 eV, of which a film 500 nm thick on a mirror, with no reflection at its front, absorbs 0.8. With only the radiative loss of a perfect absorber with that gap, a film's efficiency would be 2.2%.", "Without the coupling, by the same functional and shift, absorption would reach 1 per μm at 3.68 eV, which is 0.21 eV above its band gap of 3.47 eV; the spread between polarisations would be 0.62 eV; the index at 589 nm would be 2.16; the Abbe number would be 24.0; a film's efficiency would be 0.8%.", "The remaining notes are on the crystal's structure and ground state.", "Without spin–orbit coupling, a wide gap in r²SCAN of an oxide of Bi is typically within about 10% of the measured edge of absorption."]}, "run_times": {"this_property": ["r²SCAN single point (18 atoms, 48 k-points): 9 s on 4 vCPUs (AMD EPYC).", "HSE06 single point with band energies (18 atoms, 48 k-points, bands at 2 k-points): 32 s on 16 vCPUs (AMD EPYC).", "r²SCAN+SOC single point with band energies (18 atoms, 48 k-points, with a search for the band edges over many further k-points): 14 s on 16 vCPUs (AMD EPYC).", "r²SCAN+SOC single point with independent-particle optics (18 atoms, 75 k-points, 4,800-point k-mesh for the optics, 126 empty bands): 28 min on 32 vCPUs (AMD EPYC).", "r²SCAN single point with independent-particle optics (18 atoms, 75 k-points, 4,800-point k-mesh for the optics, 63 empty bands): 2.6 min on 16 vCPUs (AMD EPYC).", "r²SCAN single point with independent-particle optics (18 atoms, 75 k-points, 63 empty bands): 3.9 min on 4 vCPUs (AMD EPYC).", "Together these used 16 vCPU-hours."]}}